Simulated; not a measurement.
{"formula": "YCu3O4", "space_group": "Pm-3n", "property": "surface energy and work function", "of": {"face": "(1 1 0)", "terminations": ["CuO2, with Cu at 0.99 Å beneath it as cut", "Cu, with YO2 at 0.99 Å beneath it as cut"]}, "method": {"name": "r²SCAN on a slab", "program": "dft", "known_error": "In our r²SCAN tests on four faces of Fe and Ni, work functions were 0.25 to 1.0 eV too low, and Fe's mean surface energy matched measurement; other magnets' are untested."}, "notes": ["The surface stress is rough: in our test on one face of a metal, it went from 0.8 to 1.9 N/m with the mesh and the thickness.", "The moments are sizes, for each element's outermost atoms, however deep those lie. Each is within a sphere whose radius is about 0.4 of its atom's shortest bond, so a change in that bond at the face changes the value by that alone.", "The slab's two sides differ, so its energy and stress are their means, and any pair of numbers is in the order of the terminations.", "The slab is bare and stoichiometric. A learned potential (PET-OMat) chose its cut and starting positions, from which r²SCAN relaxed it, with its middle held. A reconstruction may have been missed, and no other thickness was tried.", "The remaining notes are on the crystal's structure and ground state.", "r²SCAN binds monovalent Cu in oxides too weakly against divalent Cu and the metal, by about 0.1 eV for each Cu atom in our test against measurement. So it makes Cu₂O unstable against CuO and Cu, though the real one is stable.", "Without a U, r²SCAN can turn an insulating oxide or halide with moments into a metal.", "r²SCAN can give a metal moments that are too large, or that the real one lacks, and can choose the wrong order."], "caution": "Some of these results are doubtful; see the notes after them.", "values": {"mean_surface_energy_J_per_m2": 1.1, "work_function_eV": [6.18, 5.15], "mean_tensile_surface_stress_averaged_over_directions_N_per_m": 0.4, "outer_atoms_move_out_from_slab_middle_A": [{"O": -0.17, "Cu": -0.16}, {"Cu": 0.7}], "moment_within_spheres_of_topmost_atoms_μB": [{"Cu": 0.35}, {"Cu": 0.0}], "their_moment_within_spheres_in_the_crystal_μB": [{"Cu": 0.34}, {"Cu": 0.34}]}, "structure": {"cell": {"a": 5.595}, "sites": [["Y", "2a", 0, 0, 0], ["Cu", "6c", 0.25, 0, 0.5], ["O", "8e", 0.25, 0.25, 0.25]], "relaxed_in": "r²SCAN", "starting_structure": "a calculated one from the Alexandria database", "slab": {"atoms": 96, "thickness_A": 11.9, "surface_cell": {"a": 7.91, "b": 11.19, "gamma": 90.1}}}, "ground_state": {"method": "r²SCAN", "program": "dft", "energy_above_hull_meV_per_atom": 69, "magnetic_order": "antiferromagnetic"}, "notes_on_the_results": {"notes": ["Relaxing moves O atoms by up to 2.5 Å, so the values are of a face that has rearranged, and may no longer end as it was cut.", "The slab was started in the crystal's magnetic order, and no other was tried, but the spins of some Cu atoms near a face turned over.", "The cut breaks 13.6 Cu–O (1.97 to 1.99 Å), 9.0 Y–O (2.42 to 2.43 Å) and 4.5 Cu–Cu (2.79 to 2.80 Å) bonds per nm², for the two new faces together.", "The remaining notes are on the crystal's structure and ground state.", "In its magnetic order, a distortion shifts atoms by up to 0.02 Å, which is averaged out in the structure that is given."]}, "run_times": {"this_property": ["The learned potential PET-OMat, first guess at the structure, which DFT may not use (32 atoms): 8 s on 4 vCPUs (Intel Xeon).", "The learned potential PET-OMat, screening and relaxations of candidate slabs, 3 runs (at most 96 atoms): from 58 s (1 face) to 3.7 min (3 faces) on 16 vCPUs, summing to 6.2 min.", "r²SCAN relaxation in a fixed cell (96 atoms, 20 k-points, spin-polarised, cell with vacuum, 6 steps): 26 s on one H100 GPU.", "r²SCAN relaxation in a fixed cell, 2 runs (64 atoms, 25 k-points, spin-polarised, cell with vacuum): 3.1 min (5 steps) and 4.3 min (6 steps) on 16 vCPUs (AMD EPYC).", "r²SCAN single point, 6 runs (spin-polarised): from 3.5 min (64 atoms, 49 k-points, cell with vacuum) to 7.7 min (32 atoms, 539 k-points) on 16 vCPUs, summing to 32 min.", "Together these used 12 vCPU-hours and 26 s of an H100.", "These runs were for 3 cuts of its faces together."]}}